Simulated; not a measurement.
{"formula": "FeNi6Al", "space_group": "P4/mmm", "property": "magnetic ground state among collinear orders", "method": {"name": "r²SCAN", "program": "dft", "known_error": "On metals of V to Ni other than oxides and halides in our tests, it told rightly whether a magnet has a net moment or is an antiferromagnet in 82 of 96, made strong magnets' net moments 14% too large on average, and gave moments to 13 of 22 that have no magnetic order. Its competing phases and elements may have used any of our builds. Put on one zero, their energies agreed within 0.13 meV per atom in nine of ten, but about one magnetic run in fifty ended in another state."}, "notes": ["The moments are spins alone, and a site's is that within a sphere whose radius is about 0.4 of its atom's shortest bond.", "A label such as Ni1 counts that element's sites, in the structure's order.", "Moments that are too large can reverse the polarisation's sign, as they do in iron.", "r²SCAN puts the magnetic metals Cr, Fe and Co too low in energy beside many of their compounds, so one that has been made can seem unstable, most of all where that element is among its competing phases.", "In our tests r²SCAN made most magnetic metals' net moments too large, a few by over half. A weak moment can be several times too large, and even a large one may not be real."], "caution": "Some of these results are doubtful; see the notes after them.", "structure": {"cell": {"a": 3.525, "c": 7.029}, "sites": [["Fe", "1a", 0, 0, 0], ["Ni", "1c", 0.5, 0.5, 0], ["Ni", "1d", 0.5, 0.5, 0.5], ["Ni", "4i", 0, 0.5, 0.2466], ["Al", "1b", 0, 0, 0.5]], "relaxed_in": "r²SCAN", "starting_structure": "a calculated one from the Alexandria database"}, "values": {"magnetic_order": "ferromagnetic", "kind_of_order_is_decided_in_this_method": true, "net_moment_μB_per_formula_unit": 6.34, "magnetisation_T": 0.85, "site_moments_μB": {"Fe": 3.2, "Ni1": 0.75, "Ni2": 0.43, "Ni3": 0.62, "Al": -0.04}, "spin_polarisation_at_fermi_level_percent": -48, "list_of_orders": [{"order": "parallel spins", "energy_meV_per_magnetic_atom": 0}, {"order": "spins opposed in none of the Fe–Fe pairs at 3.52 Å and half at 7.03 Å", "energy_meV_per_magnetic_atom": 11.0}, {"order": "spins opposed in none of the Fe–Fe pairs at 3.52 Å and all at 7.03 Å", "energy_meV_per_magnetic_atom": 26}, {"order": "spins opposed in half of the Fe–Fe pairs at 3.52 Å and none at 7.03 Å", "energy_meV_per_magnetic_atom": 70}, {"order": "spins opposed in all of the Fe–Fe pairs at 3.52 Å and none at 7.03 Å", "energy_meV_per_magnetic_atom": 75}]}, "ground_state": {"method": "r²SCAN", "program": "dft", "energy_above_hull_meV_per_atom": 1}, "notes_on_the_results": {"notes": ["By their coarse meshes of k-points, the list's energies can be several meV off.", "The polarisation is averaged over about 0.1 eV, and is negative since it favours the minority spin.", "This is the lowest state found from nine collinear starts. The list's distances and energies, per magnetic atom, are from rougher runs with fewer k-points, on the structure relaxed from parallel spins. With the two compared states relaxed and with the full k-points, the best other state of short period (spins opposed in none of the pairs at 3.52 Å and all at 7.03 Å) lies 25 meV per magnetic atom higher. An order that turns over less often, as with two layers up and two down, or unevenly, as with one spin in four, lies closer to parallel spins, at +10.7 meV per magnetic atom with the full k-points, but isn't counted as the best other state. The list leaves out further states, from +79 up. The atoms that count as magnetic here are all of the Fe and 5/6 of the Ni."]}}